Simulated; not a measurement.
{"material": "amorphous Si₅₃N₃₀H₁₇ at 2.178 g/cm³", "nominal_atomic_percent": {"H": 17.0, "N": 30.0, "Si": 53.0}, "how_its_cells_were_made": "Learned potentials (NEPs) cooled 6 melts of about 114 atoms (starting temperature 3100 to 3700 K) at 6.8 to 110 K/ps, at the stated density. Of several coolings of each, the amorphous one of lowest energy was annealed by the learned potential PET-MAD. The amorphous ones were 6 from NEP89. VASP, in r²SCAN+rVV10 without spin, then relaxed each glass's atoms at 0 K. Springs hindered gas molecules from forming while it was hot. The density is an input. So fast a quench leaves far more dangling bonds than a real film has, and the composition may really crystallise or unmix.", "cells": 6, "density": {"method": "It's an input.", "g_per_cm3": 2.18}, "pressure": {"method": "The static pressure at that density, in r²SCAN+rVV10 by our DFT code.", "known_error": "It was within 1.5 GPa of VASP's in 19 films. It depends on the quench, and isn't a prediction of a deposited film's stress.", "gpa": -1.8}, "thermal_conductivity": {"method": "Calculated by the harmonic theory of Allen and Feldman, in r²SCAN+rVV10 without spin, by our plane-wave PAW DFT code. That relaxed each cell's atoms again at its volume, to 0.003 eV/Å, and found its force constants by perturbation theory, at 500 eV and the k-point (¼, ¼, ¼). They were interpolated to 4×4×4 wavevectors, with the long-ranged forces of the Born charges. Those forces are left out in cells 3, 4 and 5, and the levels there are smeared by 0.05 eV. A mode's diffusivity sums its couplings to the others by the heat flux, and we gave that sum's delta function a Gaussian's standard deviation of 1.3 to 1.4 meV, which is four spacings of the lower half of the modes. The modes have Bose–Einstein statistics, and the structure is frozen at every temperature. Anharmonicity, the long free paths of sound waves, any electrons' heat and a film's interfaces are left out.", "known_error": "It failed its check, and can read far too low. For 17 films of silicon nitride, silicon and carbon at room temperature, it gave a median 0.7 of the measured value, and 0.4 to 1.0 for eight in ten. It told them apart no better than one constant does. Hydrogenated silicon came out at a third of the measured value, and a bulk diamond-like carbon at under a tenth. Three carbon films read 0.8 to 1.5 at room temperature, and 0.4 to 0.9 at 100 K.", "numerical_tests": "In tests on ten networks' cells, more k-points moved the value at 300 K by 1% or less, and the Born charges' forces by up to 3%. Twice the atoms raised silicon's by 11%. VASP's force constants, with our own sum, agreed within about 1% in one cell.", "cautions": ["Some of these results are doubtful; see the notes after them."], "at_300_k_w_per_m_k": 0.701, "its_standard_error_over_the_cells": 0.01, "by_cell_at_300_k_w_per_m_k": {"1": 0.701, "2": 0.681, "3": 0.73, "4": 0.687, "5": 0.676, "6": 0.73}, "thermal_diffusivity_at_300_k_mm2_per_s": 0.415, "by_temperature_w_per_m_k": {"100 K": 0.346, "150 K": 0.491, "200 K": 0.588, "250 K": 0.654, "300 K": 0.701, "400 K": 0.76, "500 K": 0.793, "600 K": 0.814}, "notes_on_the_results": {"cautions": ["In cells 1, 2, 3 and 6, halving or doubling the Gaussian changes the value at 100 K by 11 to 15%.", "Cell 3: Its response to a field was very uneven, or off by over 10% by the program's estimate, so it was run again without the field."]}}, "minimum_thermal_conductivity": {"method": "Cahill and Pohl's formula, for comparison, with the speeds of sound from Voigt's averages of VASP's r²SCAN+rVV10 elastic constants. For those a learned potential proposed how the ions follow a strain.", "known_error": "For 17 films, the value at 300 K was a median 0.75 of the measured one, and 0.55 to 1.5 for eight in ten. It told them apart no better than one constant does.", "longitudinal_and_transverse_speeds_km_per_s": [7.56, 4.5], "at_300_k_w_per_m_k": 1.2, "at_high_temperature_w_per_m_k": 1.5}, "thermodynamics": {"method": "Our harmonic sums over the same r²SCAN+rVV10 modes of our DFT code, at constant volume.", "known_error": "They weren't checked against measurements. They leave out anharmonicity, expansion, the glass transition and the configurational entropy.", "heat_capacity_j_per_g_k": {"100 K": 0.245, "150 K": 0.413, "200 K": 0.558, "250 K": 0.677, "300 K": 0.774, "400 K": 0.914, "500 K": 1.01, "600 K": 1.07}, "vibrational_entropy_at_300_k_j_per_k_and_mole_of_atoms": 13.0, "zero_point_energy_mev_per_atom": 114.0}, "vibrations": {"method": "Our sums over the same harmonic r²SCAN+rVV10 modes and Allen–Feldman diffusivities of our DFT code, with the cells pooled. A participation ratio is 1 where all atoms share a mode's energy equally.", "known_error": "They weren't checked against measurements. In four cells of various glasses, VASP's wavenumbers agreed within about 5 cm⁻¹ (root mean square). So small a cell describes the lowest band poorly, and overstates a localised mode's participation ratio.", "columns": ["per cent of the modes", "their mean diffusivity in mm²/s", "per cent of the conductivity at 300 K", "their mean participation ratio at Γ", "per cent of the infrared intensity at Γ, by the Born charges of cells 1, 2 and 6"], "by_wavenumber_per_cm": {"0 to 200": [14.8, 0.756, 43.7, 0.34, 0.5], "200 to 400": [26.0, 0.451, 40.0, 0.41, 3.1], "400 to 600": [20.9, 0.22, 12.3, 0.28, 8.6], "600 to 800": [12.4, 0.079, 1.7, 0.13, 24.8], "800 to 1000": [16.5, 0.126, 2.2, 0.16, 50.7], "1000 to 1200": [3.5, 0.058, 0.1, 0.06, 7.0], "1200 to 1400": [0.2, 0.001, 0.0, 0.01, 0.0], "1800 to 2000": [0.1, 0.0, 0.0, 0.01, 0.0], "2000 to 2200": [2.0, 0.001, 0.0, 0.01, 2.6], "2200 to 2400": [2.5, 0.002, 0.0, 0.01, 2.2], "3400 to 3600": [1.0, 0.0, 0.0, 0.01, 0.5]}}, "dielectric_response": {"method": "Perturbation theory in r²SCAN+rVV10 by our DFT code, on a shifted 2×2×2 mesh, with the ions' part from the harmonic modes at Γ. One soft mode can dominate that part in a cell, so these are medians over cells 1, 2 and 6.", "known_error": "These weren't checked against measurements, and defect levels in a quenched cell's gap can inflate them. In 16 cells the electronic constant was a median 7% above that of a method in VASP, and the static one 11%.", "electronic_dielectric_constant": 6.49, "static_dielectric_constant": 9.06, "mean_born_charges_e": {"H": -0.36, "N": -2.74, "Si": 1.68}}, "run_times": ["r²SCAN+rVV10 relaxation, perturbation theory with a field and Allen–Feldman sums in our DFT code, 4 runs (111 to 115 atoms): 750 to 931 s each on 16 vCPUs (AMD EPYC).", "r²SCAN+rVV10 relaxation, perturbation theory and Allen–Feldman sums in our DFT code, 3 runs (111 to 115 atoms): 548 to 686 s each on 16 vCPUs (AMD EPYC)."]}